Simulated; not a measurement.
{"formula": "TmAuGe", "space_group": "P6_3mc", "property": "plasma frequency and Fermi velocity", "method": {"name": "r²SCAN", "program": "Our DFT code and BoltzTraP2 26.3.1", "known_error": "In our tests on 28 metals, its plasma frequencies missed the measured ones by 13% in the median and were mostly too high, most of all in the magnets Fe and FeSn, at 1.7 and 2.6 times the measured."}, "notes": ["BoltzTraP2 interpolated the bands from 910 irreducible k-points. The sums over the Fermi surface are at 300 K, without spin–orbit coupling. The plasma frequency is Drude's, unscreened. All electrons are taken to have one mean free path λ, which isn't calculated. Correlations that make electrons heavier are left out.", "The remaining notes are on the crystal's structure and ground state.", "Tm is calculated as trivalent, with its 4f electrons held in the core, so their moment and levels are left out. Its PAW file is pslibrary's, regenerated with an added f projector that was set by agreement with VASP.", "The ground state's values with spin–orbit coupling are our DFT code's without it, plus the changes that VASP finds in r²SCAN, since our DFT code can't add it with our PAW files that hold 4f electrons in the core."], "caution": "Some of these results are doubtful; see the notes after them.", "structure": {"cell": {"a": 4.401, "c": 7.199}, "sites": [["Tm", "2a", 0, 0, 0], ["Au", "2b", "1/3", "2/3", 0.2031], ["Ge", "2b", "1/3", "2/3", 0.7941]], "relaxed_in": "r²SCAN", "starting_structure": "a calculated one from the Materials Project"}, "values": {"plasma_frequency_eV": 1.2, "rms_fermi_velocity_1e5_m_per_s": 3.22, "resistivity_times_mean_free_path_1e-16_ohm_m2": 151, "lowest_plasma_frequency_eV": 0.86, "highest_plasma_frequency_eV": 1.34, "resistivity_times_mean_free_path_along_best_axis_1e-16_ohm_m2": 126, "resistivity_times_mean_free_path_along_worst_axis_1e-16_ohm_m2": 247}, "ground_state": {"method": "r²SCAN", "program": "our DFT code", "energy_above_hull_meV_per_atom": 0, "magnetic_order_without_4f_moments": "none"}, "notes_on_the_results": {"notes": ["The plasma frequency is 1.34 eV in the ab plane and 0.86 along c, with a root mean square of 1.20. On their own k-mesh, these sums have 0.11 states per eV and atom at the Fermi level.", "The resistivity times λ is 126 × 10⁻¹⁶ Ω m² in the ab plane and 247 along c, with a harmonic mean of 151.", "In this method it has few carriers, whose number rests on a slight overlap of the bands, so these figures are only rough.", "The remaining notes are on the crystal's structure and ground state.", "Learned potentials relaxed some other structures of this formula and put them higher, and DFT didn't calculate them, so one may still be lower."]}, "run_times": {"this_property": ["Our DFT code, r²SCAN single point with band energies, 2 runs (6 atoms, 486 k-points): 21 s (bands at 64 k-points) and 25 s (bands at 135 k-points) on 4 vCPUs (AMD EPYC).", "Our DFT code, r²SCAN single point with band energies, 5 runs (6 atoms, 486 k-points): from 13 s (bands at 320 k-points) to 22 s (bands at 910 k-points) on 16 vCPUs (AMD EPYC), summing to 85 s.", "BoltzTraP2, band interpolation and Boltzmann transport, 4 runs (6 atoms, 5 bands): from 3 s (64 irreducible k-points) to 11 s (910 irreducible k-points) on 4 vCPUs (AMD EPYC), summing to 22 s.", "Together these used 27 vCPU-minutes."]}}